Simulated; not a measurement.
{"film": "amorphous InGaZnO₄ of low density (4.75 g/cm³)", "defect": "one added H", "method": "Plane-wave PAW DFT in VASP 6.6.1, with the potentials In_d, Ga_d_GW, Zn, O and H, at 450 eV, in a periodic amorphous cell of about 72 metal atoms, made self-consistent at the one k-point (¼, ¼, ¼). Each run begins with a rough one in PBEsol, which in a charged cell gives a BRMIX warning, as it starts from neutral atoms. Every run is a single point at a structure that r²SCAN relaxed in our DFT code, in a cell that a learned potential had quenched. A defect's structure is a minimum from a search about one site. It needn't be the lowest there, nor its charge the stable one. The cell has one defect for about 100 O, and a uniform background cancels any charge. Its O are matched to the perfect film's by the least movement, which also names any vacant site, and a distance from the defect is from the nearest of that site and its H. r²SCAN and LAK are meta-GGAs, and HSE06 is a screened hybrid. A quadrupole coupling, as NMR sees it, is C_Q = eQV_zz/h, where V_zz is the largest principal value in size of the electric field gradient at the nucleus, with the atoms at rest and no spin. η is that tensor's asymmetry, from 0 to 1, and near 1 the sign of C_Q means little. Q is 2.85783 for ²H, −25.58 for ¹⁷O, 772 for ¹¹⁵In, 107 for ⁷¹Ga and 122 for ⁶⁷Zn, in mb (Pyykkö, Mol. Phys. 116, 1328, 2018), the last good to 8%. The cores are frozen, so their polarisation is left out. The atoms described are any H, any hydroxyl's O, the nearest metal to any H on metal and, where electrons are trapped, the nearby metal or pair of metals whose spheres gain most s electrons in r²SCAN. Beside an H, those must also match the metals that hold the electrons in our DFT code. If that leaves no O or no metal, the most changed one is added, which is that within 4 Å whose 1s level the defect moves most, up or down. In, Ga and Zn count as bonded to O within 2.65, 2.35 and 2.5 Å, and to H within 2.45, 2.2 and 2.25, and H to O within 1.3.", "film's_making": "The film is modelled by 8 cubic, periodic and stoichiometric cells of 168 atoms, with no surface and no hydrogen of their own. A learned potential cooled each from a melt, at 10 K/ps from 1,900 to 700 K, in a swollen box that it then released, which left it less dense, with wider voids. r²SCAN relaxed the cells to zero pressure, though a cube keeps a shear stress of about 1 GPa, and aged them: it put a vacancy (neutral, and +2) or a proton at each O, or a hydride beside each metal atom, relaxed, undid that and relaxed again, and kept any form that was over 0.04 eV lower with no O–O or metal–metal bond. A wider search can still find lower ones. A sputtered or ALD film isn't made so, and its structure may differ.", "known_errors": "Against PySCF's r²SCAN with all electrons in 11 small molecules, the gradients at In, Ga and Zn were on average 10 to 12% too small with the usual potentials, and 2 to 4% with semicore ones, which free the next s and p shells. With either they were about 4% too small at O, and 3% too large at H. In four cells of amorphous InGaZnO₄, semicore potentials raised In's by 10%, Ga's by 9% and Zn's by 4%. No value here is corrected for that. In five defects' cells with the usual potentials, a cutoff of 600 eV or four k-points moved an element's in r²SCAN by under 1% on average. No larger cell was tried, and no second code has repeated a film.", "lab_check": "Against seven measured couplings of Zn, Ga and O in crystalline oxides and hydroxides, r²SCAN's median miss was 20%, which misses our bar of 15%, LAK's 20% and HSE06's 18%. r²SCAN's were 20 to 26% too small at three Ga, 43% at the one Zn, and up to 17% too large at three O. With semicore potentials, which we tried afterwards, its median miss was 18%. We found none at In or H, or in a film.", "series": "Quadrupole couplings: added H atoms in amorphous InGaZnO₄ of low density (4.75 g/cm³)", "cell": {"name": "cell 2, site 110", "atoms_with_no_defect": "In24 Ga24 Zn24 O96", "side_Å": 13.91, "film's_density_g/cm³": 4.75}, "charge": "+1", "hydrogen_is": "a hydroxyl", "atoms_within_4_Å_of_the_defect_or_described_below,_by_their_numbers_in_this_cell,_xyz_in_Å": "H 168: 0.00 0.00 0.00; O 126: 0.73 0.39 0.52; O 148: -1.49 -0.54 -1.23; In 3: 2.20 0.81 -1.07; In 12: -0.62 0.60 2.47; O 76: 1.69 -1.13 -1.78; O 129: -1.16 2.16 1.20; Zn 50: 2.15 -0.62 1.60; In 10: -0.14 -2.09 -1.79; O 88: -2.35 -0.71 1.55; O 121: 0.37 -1.26 2.67; Zn 49: -1.13 -2.33 1.50; Zn 48: -0.02 3.02 -0.08; Zn 55: -3.09 0.01 -0.15; O 94: -0.35 -3.23 0.02; O 124: 1.45 2.70 -1.15; Ga 37: -1.80 -0.22 -3.03; O 101: 3.70 0.20 0.24; O 161: 2.80 -2.38 0.93", "nuclei": [{"nucleus": "²H of atom 168", "is": "a hydroxyl's H", "neighbours_(and_how_many_O_each_metal_has)": "nearest O at 0.981 and 2.00 Å; its O has Zn at 2.05 Å (5 O), In at 2.21 Å (5 O), In at 2.37 Å (6 O)", "C_Q_MHz": {"r²SCAN": 0.249, "LAK": 0.248, "HSE06": 0.25}, "η": {"r²SCAN": 0.07, "LAK": 0.07, "HSE06": 0.06}}, {"nucleus": "¹⁷O of atom 126", "is": "a hydroxyl's O", "neighbours_(and_how_many_O_each_metal_has)": "Zn at 2.05 Å (5 O), In at 2.21 Å (5 O), In at 2.37 Å (6 O); H at 0.981 Å", "from_the_defect_Å": 0.98, "in_the_perfect_film": "Zn at 1.97 Å (5 O), Zn at 2.02 Å (4 O), In at 2.15 Å (5 O), In at 2.23 Å (6 O)", "moved_from_there_Å": 0.69, "in_the_perfect_film_in_r²SCAN": {"C_Q_MHz": 4.31, "η": 0.29}, "C_Q_MHz": {"r²SCAN": -6.38, "LAK": -6.68, "HSE06": -6.36}, "η": {"r²SCAN": 0.61, "LAK": 0.53, "HSE06": 0.65}}, {"nucleus": "¹¹⁵In of atom 12", "is": "the most changed metal within 4 Å", "neighbours": "O at 2.08, 2.12, 2.19, 2.28, 2.37 and 2.37 Å; nearest metal Zn at 3.13 Å", "from_the_defect_Å": 2.61, "in_the_perfect_film": "O at 2.09, 2.10, 2.23, 2.23, 2.30 and 2.42 Å; nearest metal Zn at 3.06 Å", "moved_from_there_Å": 0.13, "in_the_perfect_film_in_r²SCAN": {"C_Q_MHz": -282, "η": 0.32}, "C_Q_MHz": {"r²SCAN": -282, "LAK": -280, "HSE06": -298}, "η": {"r²SCAN": 0.42, "LAK": 0.42, "HSE06": 0.43}}], "other_atoms_within_4_Å": {"columns": "the atom (and its neighbours), its distance from the defect in Å, C_Q in MHz in the perfect film in r²SCAN, the same here in r²SCAN, LAK and HSE06, and η here in r²SCAN", "rows": ["O 148 (InGaZn) 2.00 4.38 3.88 3.45 4.13 0.33", "In 3 (5 O) 2.58 160 -177 -175 -188 0.85", "O 76 (In3) 2.70 4.20 4.18 3.81 4.47 0.62", "O 129 (InGaZn) 2.73 -3.44 -4.35 -4.05 -4.55 0.94", "Zn 50 (5 O) 2.75 15.9 -14.7 -15.0 -15.3 0.79", "In 10 (5 O) 2.76 -119 -143 -141 -149 0.83", "O 88 (InGaZn2) 2.91 2.66 1.98 -1.87 2.00 0.98", "O 121 (In2Zn2) 2.98 -2.05 -1.73 -1.63 -1.83 0.46", "Zn 49 (4 O) 2.99 24.0 24.1 24.7 24.7 0.52", "Zn 48 (4 O) 3.02 34.1 -36.3 -36.5 -38.1 0.49", "Zn 55 (4 O) 3.09 -18.0 -17.6 -17.8 -18.2 0.52", "O 94 (InZn3) 3.25 1.40 1.75 1.53 1.86 0.42", "O 124 (In2Zn, was In2GaZn) 3.28 -1.05 4.42 3.97 4.67 0.28", "Ga 37 (4 O) 3.53 10.8 -11.8 -11.8 -12.4 0.92", "O 101 (InZn3) 3.71 2.94 2.92 2.79 3.00 0.33", "O 161 (GaZn3) 3.79 1.70 1.33 1.21 1.42 0.86"]}, "run_times": ["r²SCAN ground state, with core levels and field gradients, in VASP, 2 runs (168 to 169 atoms): 542 to 545 s each on 16 vCPUs (Intel Xeon).", "LAK ground state, with core levels and field gradients, in VASP (169 atoms): 876 s on 16 vCPUs (AMD EPYC).", "HSE06 ground state, with core levels and field gradients, in VASP (169 atoms): 2,090 s on 16 vCPUs (Intel Xeon)."]}